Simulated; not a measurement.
{"formula": "Y2RhZn2", "space_group": "C2/c", "property": "plasma frequency and Fermi velocity", "method": {"name": "r²SCAN", "program": "The DFT code and BoltzTraP2 26.3.1", "known_error": "In our tests on 28 metals, its plasma frequencies missed the measured ones by 13% in the median and were mostly too high, most of all in the magnets Fe and FeSn, at 1.7 and 2.6 times the measured."}, "notes": ["BoltzTraP2 interpolated the bands from 5968 irreducible k-points. The sums over the Fermi surface are at 300 K, without spin–orbit coupling. The plasma frequency is Drude's, unscreened. All electrons are taken to have one mean free path λ, which isn't calculated. Correlations that make electrons heavier are left out."], "structure": {"cell": {"a": 10.33, "b": 6.004, "c": 7.01, "beta": 109.42}, "sites": [["Y", "8f", 0.1598, 0.0902, 0.144], ["Rh", "4e", 0, 0.7419, 0.25], ["Zn", "8f", 0.096, 0.388, 0.4618]], "relaxed_in": "r²SCAN", "starting_structure": "a calculated one from the Alexandria database"}, "values": {"plasma_frequency_eV": 2.88, "rms_fermi_velocity_1e5_m_per_s": 2.89, "resistivity_times_mean_free_path_1e-16_ohm_m2": 19.0, "lowest_plasma_frequency_eV": 2.19, "highest_plasma_frequency_eV": 3.33, "resistivity_times_mean_free_path_along_best_axis_1e-16_ohm_m2": 15.1, "resistivity_times_mean_free_path_along_worst_axis_1e-16_ohm_m2": 29.5}, "ground_state": {"method": "r²SCAN", "program": "dft", "energy_above_hull_meV_per_atom": 80, "magnetic_order": "none"}, "notes_on_the_results": {"notes": ["The plasma frequency is 3.33 eV along b, 3.00 at 3° from c and 2.19 at 3° from the normal to the bc plane, with a root mean square of 2.88. On their own k-mesh, these sums have 0.78 states per eV and atom at the Fermi level.", "The resistivity times λ is 15.1 × 10⁻¹⁶ Ω m² along b, 17.4 at 6° from c and 29.5 at 6° from the normal to the bc plane, with a harmonic mean of 19.0."]}, "run_times": {"this_property": ["r²SCAN single point with band energies, 13 runs (10 atoms, 240 k-points): from 13 s (bands at 320 k-points) to 41 s (bands at 1,492 k-points) on 16 vCPUs (AMD EPYC), summing to 5.2 min.", "BoltzTraP2, band interpolation and Boltzmann transport, 4 runs (10 atoms, 7 bands): from 4 s (114 irreducible k-points) to 23 s (2,036 irreducible k-points) on 4 vCPUs (AMD EPYC), summing to 37 s.", "BoltzTraP2, band interpolation and Boltzmann transport (10 atoms, 7 bands, 5,968 irreducible k-points): 2.1 min on 32 vCPUs (AMD EPYC).", "Together these used 2.6 vCPU-hours."]}}